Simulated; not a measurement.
{"formula": "Sr2MgH6", "space_group": "P-3m1", "property": "point defect", "of": {"defect": "Al on Mg's site"}, "method": {"name": "HSE06 supercell at one k-point, with the atoms held where r²SCAN left them after a search in PBEsol, and corrected for its size", "program": "VASP 6.6.1, with our DFT code for the band gap and the permittivities, and pydefect 0.10.1 for the correction"}, "notes": ["Charges from +1 to −1 were calculated, in a supercell of 54 atoms whose images lie 9.5 Å apart. There, at one mean-value k-point, away from Γ, VASP relaxed eleven defect structures with PBEsol, and then, with r²SCAN, the best at each charge that the defect held. A relaxation stops, often at its first step in the second functional, once it is predicted to gain under 4 meV more in the first or 8 meV in the second, and that gain is counted. One that runs out of steps may have up to 50 meV left. The size correction (after Kumagai and Oba) uses a static permittivity of 11.9 to 17.2 by axis.", "The remaining notes are on the crystal's structure and ground state.", "The gap in r²SCAN is typically 20 to 30% too narrow, by our tests."], "structure": {"cell": {"a": 5.471, "c": 4.187}, "sites": [["Sr", "2d", "1/3", "2/3", 0.2636], ["Mg", "1a", 0, 0, 0], ["H", "6i", 0.1767, 0.8233, 0.7652]], "relaxed_in": "r²SCAN", "starting_structure": "a calculated one from the Materials Project"}, "values": {"stable_charges": null, "transition_levels": null}, "ground_state": {"method": "r²SCAN", "program": "our DFT code", "energy_above_hull_meV_per_atom": 5, "magnetic_order": "none"}, "notes_on_the_results": {"notes": ["VASP then ran HSE06 on three of the defect's structures and on the perfect cell, with the atoms held. Those are the states that were stable in r²SCAN or might become so, and the hybrid hasn't tested any other charge. The valence-band top is the perfect cell's highest level, moved by r²SCAN's step from its k-point to the true top, and the gap of 3.7 eV is HSE06's by our DFT code.", "Its levels in HSE06 aren't settled, since at a charge of 0 a carrier has a wide orbital, which in so small a cell gains up to 0.2 eV too much by exchange with itself.", "Counting from the valence-band top, the study from r²SCAN's energies, in the same gap, has (+1/0) shallow, about 0.025 eV from the conduction-band bottom by a hydrogen-like model.", "These further numbers aren't settled. By HSE06's own states, at +1, 0 and −1, (+1/0) lies 0.08 eV below the conduction-band bottom, and (0/−1) lies 0.04 eV below the conduction-band bottom. The energy of so spread an electron depends on the cell. At its one k-point, the perfect crystal's lowest empty level lies 0.61 eV above the conduction-band bottom, and the electron gains up to 0.20 eV by exchange with itself."], "on_the_method": {"known_error": "Twenty donors' levels were 0.13 eV from measured ones on average, but the eight deeper than 0.1 eV were 0.3 off and the worst 1.2."}}, "run_times": {"this_property": ["Our DFT code, r²SCAN single point (9 atoms, 150 k-points): 7 s on 4 vCPUs (Intel Xeon).", "Our DFT code, HSE06 single point with band energies (9 atoms, 60 k-points, bands at 2 k-points): 7 s on 16 vCPUs (Intel Xeon).", "Our DFT code, r²SCAN single point with band energies (9 atoms, 189 k-points, bands at 4 k-points): 6 s on 4 vCPUs (Intel Xeon).", "Our DFT code, r²SCAN DFPT Γ-point phonons, permittivity and Born charges with their ground state (9 atoms, 150 k-points, further k-points of its own for the field's response): 10 s on 16 vCPUs (AMD EPYC).", "pydefect, finite-size charge corrections, 12 runs: 2 to 3 s each on 4 vCPUs, summing to 27 s.", "Its runs, timed or not, include those on the perfect crystal, and the semilocal search for the defect's structures."]}}